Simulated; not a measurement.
{"formula": "Ba2La3Cu2CmO10", "space_group": "Amm2", "property": "relaxed structure and formation energy", "method": {"name": "r²SCAN+U (U = 3 eV on Cu)", "program": "dft", "known_error": "On oxides, oxysalts and halides of mono- and divalent Cu in our tests, each left out of the fit of its elements' energies, it missed measured formation enthalpies by 0.02 eV per atom on average."}, "notes": ["DFT took every step of the relaxation. No distortion of lower symmetry was looked for, except any that an order of spins or orbitals brings, so the crystal may be unstable against one.", "The values with spin–orbit coupling rest on a further run, with no atom moved and the spins started along c. All the others leave it out. With Pa to Cm we haven't tested the coupling's effect on the formation energy against measurement, and it can differ much between functionals and between programs.", "The hull is built from a list of measured and predicted phases of these elements, in the same method. Most of those were relaxed by a learned potential and then loosely by DFT, which in a few left the potential's cell as it was.", "The energies of the metals with a U, and of O₂, F₂ and Cl₂, each have a shift that is fitted to measured formation enthalpies.", "The density takes Cm's mass number as 247.", "A label such as La1 counts that element's sites, in the structure's order.", "Our list of phases has no other structure of this formula, so none was compared.", "Nearly all the compounds of Cm from which the hull is built are copies of like elements' compounds, so a missing competing phase is likelier than usual.", "Curium has no stable isotope, so this crystal is radioactive.", "In our tests on ten oxides and oxychlorides of divalent Cu, the gap in r²SCAN with a U missed measured ones by 0.4 eV on average, and was from 1.0 too narrow to 0.4 too wide.", "With spin–orbit coupling a gap in r²SCAN+U is usually too narrow, so it needn't be nearer the real one than the gap without.", "r²SCAN+U can choose the wrong magnetic order, or give one to a crystal that really has none."], "caution": "Some of these results are doubtful; see the notes after them.", "structure": {"cell": {"a": 5.862, "b": 9.639, "c": 9.584}, "sites": [["Ba", "4d", 0, 0.2478, 0], ["La", "2b", 0.5, 0, 0.4202], ["La", "4e", 0.5, 0.1743, 0.7479], ["Cu", "2a", 0, 0, 0.2448], ["Cu", "2a", 0, 0, 0.7509], ["Cm", "2b", 0.5, 0, 0.0729], ["O", "4c", 0.2376, 0, 0.6095], ["O", "4c", 0.239, 0, 0.8924], ["O", "4e", 0.5, 0.2476, 0.9964], ["O", "8f", 0.2396, 0.1382, 0.2433]], "relaxed_in": "r²SCAN+U (U = 3 eV on Cu)", "before_relaxation": {"source": "a guess, made by putting other elements into another crystal's structure, with its cell estimated from like compounds, by learned potentials and a fit to DFT's volumes", "space_group": "Amm2", "cell": {"a": 5.844, "b": 9.595, "c": 9.606}, "sites": [["Ba", "4d", 0, 0.2481, 0], ["La", "2b", 0.5, 0, 0.4251], ["La", "4e", 0.5, 0.1754, 0.7502], ["Cu", "2a", 0, 0, 0.248], ["Cu", "2a", 0, 0, 0.7506], ["Cm", "2b", 0.5, 0, 0.0751], ["O", "4c", 0.2385, 0, 0.6089], ["O", "4c", 0.2395, 0, 0.8919], ["O", "4e", 0.5, 0.2481, 0.9987], ["O", "8f", 0.2405, 0.1386, 0.2463]]}}, "values": {"formation_energy_eV_per_atom": -2.934, "energy_above_hull_meV_per_atom": 2, "band_gap_eV": 1.87, "gap_is_direct": false, "least_direct_gap_eV": 2.14, "density_g_per_cm3": 7.52, "volume_Å3_per_atom": 15.04, "magnetic_order": "ferrimagnetic", "kind_of_order_is_decided_in_this_method": false, "net_moment_μB_per_formula_unit": 5.0, "formation_energy_with_spin_orbit_eV_per_atom": -2.931, "band_gap_with_spin_orbit_eV": 1.7, "dimensions_of_bonding": 3, "is_polar": true, "nearest_neighbours_Å": {"Cu–O": 1.94, "Cm–O": 2.31, "La–O": 2.37, "Ba–O": 2.92}, "neighbours": {"Ba": "10 O at 2.92 to 3.04 Å", "La1 and La2": "8 O at 2.37 to 2.66 Å", "Cu1 and Cu2": "4 O at 1.94 to 1.95 Å [CuO₄ square, angles 87 to 93°]", "Cm": "8 O (2 at 2.31, 2 at 2.50 and 4 at 2.60 Å)", "O1": "1 Cu at 1.94 Å, 3 La (1 at 2.38 and 2 at 2.64 Å) and 2 Ba at 2.99 Å", "O2": "1 Cu at 1.95 Å, 1 Cm at 2.31 Å, 2 La at 2.66 Å and 2 Ba at 2.95 Å", "O3": "3 La (1 at 2.48, 1 at 2.53 and 1 at 2.54 Å), 1 Cm at 2.50 Å and 2 Ba at 2.93 Å", "O4": "1 Cu at 1.94 Å, 2 La at 2.37 and 2.64 Å, 1 Cm at 2.60 Å and 2 Ba at 2.92 and 3.04 Å"}, "shortest_distances_of_other_pairs_Å": {"La–Cm": 3.33, "Ba–Cu": 3.35, "La–La": 3.36, "Cu–Cm": 3.36, "La–Cu": 3.38, "Ba–Cm": 3.84, "Ba–La": 3.85}, "lowest_mixture_of_other_formulas": [{"formula": "BaLa2CuO5", "space_group": "P4/mbm", "share_of_atoms": 0.75, "formation_energy_eV_per_atom": -2.959, "structure_is_from": "our own calculations"}, {"formula": "BaCuCm2O5", "space_group": "P4/mbm", "share_of_atoms": 0.25, "formation_energy_eV_per_atom": -2.87, "structure_is_by_analogy": true}], "energy_above_that_mixture_meV_per_atom": 2}, "notes_on_the_results": {"notes": ["Through its 10 O, Ba shares faces with 6 La and 2 Cm, edges with 4 Ba and 4 Cu, and corners with 2 Ba, 6 La and 2 Cm. Through its 8 O, La1 shares faces with 4 Ba, 4 La and 1 Cm, edges with 2 Cu, and corners with 4 Ba, 2 Cu and 2 Cm. Through its 8 O, La2 shares faces with 4 Ba, 3 La and 2 Cm, edges with 2 Cu, and corners with 4 Ba, 2 La and 2 Cu. Through its 4 O, Cu1 shares edges with 4 Ba, 2 La and 2 Cm, and corners with 4 La. Through its 4 O, Cu2 shares edges with 4 Ba and 4 La, and corners with 2 La and 2 Cm. Through its 8 O, Cm shares faces with 4 Ba and 5 La, edges with 2 Cu, and corners with 4 Ba, 2 La and 2 Cu.", "The formation energy is relative to bcc Ba, double hcp La, Cu's fitted energy, antiferromagnetic distorted double hcp Cm and O₂'s fitted energy.", "The relaxed crystal is itself among the listed phases, one built by analogy with a form of Ba₂La₃NdCu₂O₁₀.", "The magnetic order is undecided, since the lowest states are too close to rank with confidence.", "Occupations of the d shells' natural orbitals, out of 1 for each spin, with U = 3 eV on Cu: Cu1, majority 1.00 × 2, 0.99 × 2, 0.97 and minority 1.00 × 2, 0.99, 0.96, 0.43; Cu2, majority 1.00 × 2, 0.99 × 2, 0.97 and minority 1.00 × 2, 0.99, 0.96, 0.44.", "The electrons with a U may settle in several states, and this is the lowest that a search found in this cell.", "The band gap runs from the top of the valence bands at the zone-boundary point k = (0.5, 0, 0) in the minority spin to the bottom of the conduction bands at a point near k = (0.5, 0.03, 0.57) in the other. The least direct gap within one spin lies at a point near k = (0.33, 1, 0). Here k is in the reciprocal axes of the conventional cell."]}, "run_times": {"relaxation_and_ground_state": ["r²SCAN+U single point, 15 runs (spin-polarised): from 55 s (18 atoms, 24 k-points, light settings) to 2.1 min (18 atoms, 32 k-points) on 4 vCPUs (Intel Xeon), summing to 23 min.", "r²SCAN+U single point, 13 runs (spin-polarised): from 23 s (36 atoms, 12 k-points, light settings) to 2.1 min (36 atoms, 72 k-points) on 16 vCPUs, summing to 10 min.", "r²SCAN+U search for the lowest filling of the orbitals, 2 runs (18 atoms, 3×3×3 k-mesh, spin-polarised, light settings): 70 s to 2.9 min each on 4 vCPUs (Intel Xeon).", "r²SCAN+U relaxation, 3 runs (spin-polarised): from 85 s (18 atoms, 32 k-points, 6 steps) to 2.9 min (36 atoms, 16 k-points, 6 steps) on 16 vCPUs (Intel Xeon), summing to 6.3 min.", "r²SCAN+U single point with band energies, 4 runs (18 atoms, spin-polarised): from 29 s (24 k-points, bands at 19 k-points) to 1.9 min (144 k-points, bands at 31 k-points) on 16 vCPUs (Intel Xeon), summing to 5.3 min.", "r²SCAN+U+SOC single point with band energies, 2 runs (18 atoms, 24 k-points): 1.7 min (bands at 19 k-points) and 11 min (with a search for the band edges over many further k-points) on 16 vCPUs (Intel Xeon).", "Together these used 11 vCPU-hours."]}}